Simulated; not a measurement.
{"title": "Diffusion of Hf through CuAl₂, by Al vacancies", "series": ["Guests in CuAl₂, on the Al site", "Hf in intermetallic compounds, on a host atom's site"], "method": "Plane-wave PAW DFT in our DFT code, in a neutral periodic cell of the ideal crystal, of fixed size, at 0 K, with no zero-point energy or spin–orbit coupling. The learned potential PET-MAD-S 1.6 proposed starting structures, and gives none of the values. r²SCAN relaxed them with quicker settings: a 2×2×2 k-mesh, a smearing of 0.2 eV, coarser grids, larger cores for a host's late metals, and plane waves that fade out around 390 eV. r²SCAN's energies are single points at those structures, on a 6×6×5 mesh (interpolated from a coarser one) with that cutoff at 450 eV and a search for lower electronic and magnetic states, and are extrapolated from a smearing of 0.1 eV to none. PBEsol, RPBE and optB86b-vdW gave single points on the coarse mesh, with spin only where r²SCAN has moments and with those structures stretched to each one's own lattice, and take r²SCAN's correction for the mesh.", "search": "The potential found 17 forms and tried 74 paths between them. r²SCAN then made 21 relaxations, screened the saddles that could matter by single points, and made 10 climbing-image elastic bands, from bent starts. No saddle's vibrations were calculated. The search allows one vacancy, within 5.6 Å of the guest, and at most one host atom on a wrong site, so it leaves out clusters of vacancies. This is diffusion through the perfect lattice, while in a real film grain boundaries are often much faster.", "definitions": "The migration barrier is the highest saddle of the lowest path found on which the guest can travel without end, over the defect's lowest form. The pair has to travel as a whole, so the vacancy must also get round the guest, or leave it and come back. A binding energy is positive where the two attract. The activation energies are the highest saddle over the lone guest on its site, with and without the cost of making the vacancy, and hold at low temperature while few guests are paired. But where a vacancy costs less than the binding energy, most guests on these sites are paired in equilibrium, so the one with equilibrium vacancies counts from the pair, and equals the migration barrier. Clusters aren't allowed for. A guest that prefers another sort of site has to pay that difference too. A removed host atom goes to a reservoir at either of two limits. Each is where the host meets that pure element (face-centred cubic Cu; face-centred cubic Al) or, if that comes first, where the other element's vacancies cost nothing. Each method has its own limits, which are named as in r²SCAN. These are outer bounds, which ignore antisites, the host's other compounds and any that the guest would form. A relaxation volume is by how much the defect would swell the crystal at a fixed shape (which the bulk modulus also assumes), and directions are on the conventional cell's three axes.", "known_errors": "Against measurements, the main method's activation energies with equilibrium vacancies, taken at a pure element's chemical potential or midway between the two and not at these records' narrower limits, were 51% off on average (2.25 eV, and at worst 101% too high, for Mo in MoSi₂) for 10 cases in TiC, ZrC, NbC, NiAl, MoSi₂, TiSi₂, CoSi₂ and TiN, and 9 were too high. That misses our mark for the values. The other functionals erred alike. The cell's size and the search's limits explain a part. The rest, which wasn't tested, is probably that real samples are off stoichiometry, and diffuse by clusters of defects or along boundaries. So diffusion in a real film may be many decades faster. The barrier wasn't checked apart from the other terms. In tests, a final mesh 1.6 times as dense moved 9 barriers by 0.01 eV on average (0.4% of their size, and 0.03 eV at most), and 21 vacancies' formation energies by 0.03 eV on average (1.4% of their size, and 0.13 eV at most). Cells of twice the size moved 14 barriers by 0.09 eV on average (3.0% of their size, and 0.39 eV at most), and 12 vacancies' formation energies by 0.07 eV on average (2.3% of their size, and 0.29 eV at most). VASP in our DFT code's place moved 7 barriers by 0.01 eV on average (0.3% of their size, and 0.02 eV at most), and 4 vacancies' formation energies by 0.01 eV on average (0.3% of their size, and 0.02 eV at most). The search can miss a lower path or form. Of 53 routes that a test searched again, twice as hard and with other potentials, 4 ended with a saddle or a resting form over 0.1 eV lower, and 2 with one that much higher, by up to 23% of the barrier. Binding energies are less sure in proportion. The denser mesh moved 7 of them by 0.03 eV on average (9% of their size, and 0.06 eV at most), and the larger cells moved 10 by 0.04 eV (10%, and 0.14 eV at most).", "host": {"name": "CuAl₂", "structure": "the θ phase", "space_group": "I4/mcm (140)", "r²SCAN lattice constants, Å": [6.001, 6.001, 4.801], "r²SCAN bulk modulus, GPa": 114, "supercell": "96 sites, at least 12 Å from their images", "formation energy, eV per atom": {"r²SCAN": -0.16, "PBEsol": -0.17, "RPBE": -0.15, "optB86b-vdW": -0.16}, "r²SCAN mean Bader charges, e": {"Cu": -2.1, "Al": 1.06}, "r²SCAN chemical potentials, in eV from the pure elements'": {"Cu-rich": {"Cu": 0.0, "Al": -0.24}, "Al-rich": {"Cu": -0.48, "Al": 0.0}}}, "values": {"migration barrier, eV": {"r²SCAN": 1.83, "PBEsol": 1.69, "RPBE": 1.59, "optB86b-vdW": 1.58}, "vacancy's formation energy, eV": {"against pure Al": {"r²SCAN": 1.33, "PBEsol": 1.5, "RPBE": 1.3, "optB86b-vdW": 1.4}, "Cu-rich": {"r²SCAN": 1.09, "PBEsol": 1.24, "RPBE": 1.07, "optB86b-vdW": 1.16}, "Al-rich": {"r²SCAN": 1.33, "PBEsol": 1.5, "RPBE": 1.3, "optB86b-vdW": 1.4}}, "activation energy with equilibrium vacancies, eV": {"Cu-rich": {"r²SCAN": 1.83, "PBEsol": 1.81, "RPBE": 1.68, "optB86b-vdW": 1.73}, "Al-rich": {"r²SCAN": 2.0, "PBEsol": 2.07, "RPBE": 1.9, "optB86b-vdW": 1.97}}, "binding energy of the lowest pair, eV": {"r²SCAN": 1.15, "PBEsol": 1.11, "RPBE": 0.98, "optB86b-vdW": 1.01}, "activation energy at a fixed concentration of vacancies, eV": {"r²SCAN": 0.68, "PBEsol": 0.57, "RPBE": 0.6, "optB86b-vdW": 0.57}, "r²SCAN binding energy of a pair 4.88 Å apart, partly with the quicker settings, eV": 0.0, "the path's highest hop that moves the guest": {"in which": "the guest moves 2.53 Å", "its top over the lowest pair, eV": {"r²SCAN": 1.83, "PBEsol": 1.63, "RPBE": 1.56, "optB86b-vdW": 1.57}}, "directions": "That barrier is for travel within the (1 1 0) plane or any equivalent. A vacancy that goes further than 5.6 Å from the guest wasn't tried, and might open more directions at that barrier.", "migration barrier in all three dimensions (an upper bound), eV": {"r²SCAN": 3.05, "PBEsol": 2.93, "RPBE": 2.62, "optB86b-vdW": 2.76}, "agreement": "r²SCAN, PBEsol, RPBE and optB86b-vdW put the migration barrier from 1.58 to 1.83 eV, a spread of 14% of r²SCAN's value."}, "rates": {"about": "Each is log₁₀ of a rate in s⁻¹, as ν exp(−E/kT) with that functional's energy. ν is 1.8 THz, the frequency in a sine-shaped well of the limiting hop's r²SCAN height, length and mass. That leaves out the entropy and the number of equivalent hops, which can add two or more decades, and an error of 0.1 eV is 0.75 decades at 400 °C.", "one pair's passages over the highest saddle": {"100 °C": {"r²SCAN": -12.5, "PBEsol": -10.5, "RPBE": -9.2, "optB86b-vdW": -9.1}, "400 °C": {"r²SCAN": -1.5, "PBEsol": -0.4, "RPBE": 0.4, "optB86b-vdW": 0.4}, "800 °C": {"r²SCAN": 3.7, "PBEsol": 4.3, "RPBE": 4.8, "optB86b-vdW": 4.8}}}, "the lowest form, in r²SCAN": {"form": "The guest lies off the sites, 1.34 Å from the nearest. Empty sites: Al (1.3 Å from the guest), Al (1.4 Å from the guest).", "guest's nearest atoms' distances, Å": {"Al": [2.86, 2.86, 2.86, 2.86, 2.99, 2.99, 3.55, 3.56, 3.58, 3.58], "Cu": [3.16, 3.16, 3.17, 3.17, 3.17, 3.17, 3.17, 3.17]}, "guest's Bader charge, e": 1.3, "guest's Bader volume, Å³": 17.0, "guest's moment, μB": 0.0, "relaxation volume, Å³": -7.6, "atoms around the guest (x y z from it, Å)": "Al -0.97 -0.96 -2.51; Al 0.96 0.97 -2.51; Al -0.97 -0.96 2.51; Al 0.96 0.97 2.51; Al -2.12 -2.11 0.00; Al 2.11 2.12 0.00; Cu -0.05 -2.93 -1.18; Cu 2.93 0.05 -1.18; Cu -0.05 -2.93 1.19; Cu 2.93 0.05 1.19; Cu -2.94 -0.04 -1.18; Cu 0.04 2.94 -1.18; Cu -2.94 -0.04 1.19; Cu 0.04 2.94 1.19"}, "the highest saddle, in r²SCAN": {"on a hop in which": "the guest moves 2.53 Å", "guest's nearest atoms' distances, Å": {"Cu": [2.54, 2.54, 3.18, 3.18, 3.18, 3.18], "Al": [2.84, 2.84, 2.84, 2.84]}, "guest's Bader charge, e": 1.27, "guest's Bader volume, Å³": 16.9, "guest's moment, μB": 0.0, "relaxation volume, Å³": -0.1, "atoms around the guest (x y z from it, Å)": "Cu 1.80 1.79 0.00; Cu -1.79 -1.80 0.00; Al -0.52 2.50 1.23; Al 2.50 -0.52 -1.23; Al -2.51 0.51 1.23; Al 0.51 -2.51 -1.23; Cu 1.52 1.52 2.34; Cu 1.52 1.52 -2.34; Cu -1.52 -1.53 2.34; Cu -1.53 -1.52 -2.34; Al -2.22 2.21 -1.15; Al 2.21 -2.22 1.15; Al -0.47 0.47 3.39; Al 0.47 -0.47 -3.39"}, "path": {"about": "Energies here are r²SCAN's with the quicker settings, over form A, which is the lowest with the final ones. These hops can be repeated without end, and each round advances the guest by 2.4 Å along [0 0 1] on average.", "forms": {"A": {"energy, eV": 0.0, "form": "The guest lies off the sites, 1.34 Å from the nearest. Empty sites: Al (1.3 Å from the guest), Al (1.4 Å from the guest)."}, "B": {"energy, eV": 1.12, "form": "The guest is on a site of Al, 0.47 Å from its centre. Empty site: Al (5.3 Å from the guest)."}, "C": {"energy, eV": 1.15, "form": "The guest is on a site of Al, 0.45 Å from its centre. Empty site: Al (4.8 Å from the guest)."}, "D": {"energy, eV": 1.09, "form": "The guest is on a site of Al, 0.17 Å from its centre. Empty site: Al (2.7 Å from the guest)."}}, "hops": [{"from": "A", "to": "B", "in which": "an atom of Al moves 2.61 Å and an atom of Al moves 2.37 Å", "top, eV": 1.44}, {"from": "B", "to": "C", "in which": "an atom of Al moves 2.68 Å", "top, eV": 1.71}, {"from": "C", "to": "D", "in which": "an atom of Al moves 2.67 Å", "top, eV": 1.73}, {"from": "D", "to": "D", "in which": "the guest moves 2.53 Å", "top, eV": 1.84}, {"from": "D", "to": "C", "in which": "an atom of Al moves 2.67 Å", "top, eV": 1.73}, {"from": "C", "to": "B", "in which": "an atom of Al moves 2.68 Å", "top, eV": 1.71}, {"from": "B", "to": "A", "in which": "an atom of Al moves 2.61 Å and an atom of Al moves 2.37 Å", "top, eV": 1.44}]}, "run_times": ["r²SCAN relaxation of the perfect supercell, in our DFT code (96 atoms): 31 s on 16 vCPUs (AMD EPYC).", "r²SCAN single points at the full cutoff, on the fine mesh with a search for lower electronic states, and on the coarse mesh, in our DFT code, 8 runs (95 to 96 atoms): 381 to 1,306 s each on 16 vCPUs (AMD EPYC, Intel Xeon).", "single points in PBEsol, RPBE, optB86b-vdW, in our DFT code, 4 runs (95 to 96 atoms): 53 to 432 s each on 8 vCPUs (AMD EPYC, Intel Xeon).", "relaxations of a reference crystal or molecule in each functional, in our DFT code, 8 runs (1 to 6 atoms): 5 to 119 s each on 8 vCPUs (AMD EPYC).", "a search for forms and paths with the learned potential PET-MAD-S 1.6, which only proposes structures (95 atoms): 713 s on 8 vCPUs (Intel Xeon).", "a stretch of the search for the lowest path, which is many r²SCAN relaxations and elastic bands, in our DFT code (95 atoms): 1,785 s on 16 vCPUs (Intel Xeon).", "a search for single sites' forms with the learned potential PET-MAD-S 1.6, which only proposes structures, 2 runs (95 to 96 atoms): 115 to 171 s each on 4 vCPUs (Intel Xeon).", "r²SCAN relaxations of one site, in our DFT code, 2 runs (95 to 96 atoms): 35 to 47 s each on 8 vCPUs (AMD EPYC)."]}